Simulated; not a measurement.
{"formula": "CaAl2SiO6", "space_group": "C2", "property": "surface energy and band edges", "of": {"face": "(3 1 -1)", "terminations": ["Al, with O at 0.09 Å and Al at 0.23 Å beneath it as cut", "O, with CaAlO2 at 0.16 Å, O at 0.33 Å and CaSiO at 0.46 Å beneath it as cut"]}, "method": {"name": "r²SCAN on a slab", "program": "dft"}, "notes": ["The cut breaks 9.5 Al–O (1.72 to 2.04 Å), 8.1 Ca–O (2.38 to 2.55 Å) and 1.4 Si–O (1.64 Å) bonds per nm², for the two new faces together.", "The slab's two sides differ, so its energy and stress are their means, and any pair of numbers is in the order of the terminations.", "The slab is bare and stoichiometric. A learned potential (PET-OMat) chose its cut.", "The remaining notes are on the crystal's structure and ground state.", "The gap in r²SCAN is typically 20 to 30% too narrow, by our tests."], "caution": "Some of these results are doubtful; see the notes after them.", "structure": {"cell": {"a": 9.604, "b": 8.633, "c": 5.281, "beta": 105.93}, "sites": [["Ca", "2a", 0, 0, 0], ["Ca", "2b", 0, 0.3775, 0.5], ["Al", "2a", 0, 0.5996, 0], ["Al", "2b", 0, 0.7789, 0.5], ["Al", "4c", 0.2146, 0.2878, 0.0368], ["Si", "4c", 0.2091, 0.0931, 0.5323], ["O", "4c", 0.0959, 0.7712, 0.8627], ["O", "4c", 0.1134, 0.6071, 0.3825], ["O", "4c", 0.1283, 0.4597, 0.928], ["O", "4c", 0.1389, 0.9244, 0.4458], ["O", "4c", 0.1431, 0.2031, 0.2756], ["O", "4c", 0.1459, 0.1636, 0.7628]], "relaxed_in": "r²SCAN", "starting_structure": "a calculated one from the Open Quantum Materials Database", "slab": {"atoms": 120, "thickness_A": 17.1, "surface_cell": {"a": 7.46, "b": 10.12, "gamma": 102.5}}}, "values": {"mean_surface_energy_J_per_m2": null, "ionisation_energy_eV": null, "electron_affinity_eV": null}, "ground_state": {"method": "r²SCAN", "program": "dft", "energy_above_hull_meV_per_atom": 21, "magnetic_order": "none"}, "notes_on_the_results": {"notes": ["As cut, the slab has an electric field inside, from a polar cut or from charge that passes between its sides, and it wasn't relaxed. Another termination of this face needn't have one. Such a field tilts a slab's levels, and makes its energy depend on its thickness. So its figures are unreliable, and none is given as a value."], "on_the_method": {"known_error": "None applies, since it gives no value."}}, "run_times": {"this_property": ["The learned potential PET-OMat, first guess at the structure, which DFT may not use (20 atoms): 11 s on 4 vCPUs (AMD EPYC).", "The learned potential PET-OMat, screening and relaxations of candidate slabs, 6 runs: from 1.8 min (at most 128 atoms, 1 face) to 16 min (at most 128 atoms, 15 faces) on 16 vCPUs, summing to 35 min.", "r²SCAN single point, 18 runs: from 30 s (60 atoms, 16 k-points, cell with vacuum) to 13 min (120 atoms, 45 k-points, cell with vacuum) on 16 vCPUs, summing to 56 min.", "r²SCAN single point, 5 runs (20 atoms): from 21 s (4×4×4 k-mesh) to 35 s (72 k-points) on 4 vCPUs, summing to 2.2 min.", "r²SCAN relaxation in a fixed cell, 3 runs (cell with vacuum): from 17 s (60 atoms, 8 k-points, 7 steps) to 2.2 min (100 atoms, 28 k-points, 3 steps) on 16 vCPUs, summing to 4.3 min.", "r²SCAN single point with band energies (100 atoms, 66 k-points, bands at 22 k-points, cell with vacuum): 5.9 min on 16 vCPUs (Intel Xeon).", "r²SCAN single point with band energies, 2 runs (20 atoms, bands at 1 k-point): 10 s (30 k-points) and 12 s (36 k-points) on 4 vCPUs (AMD EPYC).", "HSE06 single point with band energies (20 atoms, 30 k-points, bands at 3 k-points): 25 s on 16 vCPUs (Intel Xeon).", "HSE06 single point (60 atoms, 12 k-points, cell with vacuum): 99 s on 16 vCPUs (AMD EPYC).", "Together these used 28 vCPU-hours.", "These runs were for 5 cuts of its faces together."]}}